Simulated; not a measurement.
{"formula": "Ba9In4N", "space_group": "I4/m", "property": "surface energy and work function", "of": {"face": "(1 0 0)", "terminations": ["BaIn, with Ba at 0.37 Å beneath it as cut", "Ba, with BaN at 1.27 Å beneath it as cut"]}, "method": {"name": "r²SCAN on a slab", "program": "dft"}, "notes": ["The slab's two sides differ, so its energy and stress are their means, and any pair of numbers is in the order of the terminations.", "The slab is bare and stoichiometric. A learned potential (PET-OMat) chose its cut and starting positions, from which r²SCAN relaxed it, with its middle held."], "caution": "Some of these results are doubtful; see the notes after them.", "structure": {"cell": {"a": 14.096, "c": 5.958}, "sites": [["Ba", "2a", 0, 0, 0], ["Ba", "8h", 0.1126, 0.3614, 0], ["Ba", "8h", 0.3331, 0.5898, 0], ["In", "8h", 0.1123, 0.7583, 0], ["N", "2b", 0, 0, 0.5]], "relaxed_in": "r²SCAN", "starting_structure": "a calculated one, made by putting other elements into a structure from the Materials Project or the Crystallography Open Database and relaxing it with the learned potential PET-OMat", "slab": {"atoms": 28, "thickness_A": 14.1, "surface_cell": {"a": 5.96, "b": 14.1, "gamma": 90.0}}}, "values": {"mean_surface_energy_J_per_m2": null, "work_function_eV": null}, "ground_state": {"method": "r²SCAN", "program": "dft", "energy_above_hull_meV_per_atom": 18, "magnetic_order": "antiferromagnetic"}, "notes_on_the_results": {"notes": ["Those differ slightly, which adds to the error of any difference between the runs, and can by itself fail a check.", "More than 3.5 Å below the face, neighbouring atoms move 1.0 Å against each other as the slab relaxes, so it may no longer be a piece of this crystal. So its figures are unreliable, and none is given as a value.", "The cut breaks 14.3 Ba–Ba (3.78 to 4.64 Å), 8.3 Ba–In (3.59 to 3.92 Å) and 1.2 Ba–N (2.67 Å) bonds per nm², besides 2.4 Ba–In (4.26 Å) contacts, for the two new faces together.", "The remaining notes are on the crystal's structure and ground state.", "DFT often gives a metal weak moments that the real one lacks, so this one's may not be real."], "on_the_method": {"known_error": "None applies, since it gives no value."}}, "run_times": {"this_property": ["The learned potential PET-OMat, first guess at the structure, which DFT may not use (14 atoms): 11 s on 4 vCPUs (AMD EPYC).", "The learned potential PET-OMat, screening and relaxations of candidate slabs, 4 runs: from 55 s (at most 96 atoms, 1 face) to 7.1 min (at most 96 atoms, 15 faces) on 16 vCPUs (AMD EPYC), summing to 11 min.", "r²SCAN relaxation in a fixed cell, 5 runs (spin-polarised, cell with vacuum): from 4.6 min (28 atoms, 21 k-points, 7 steps) to 32 min (56 atoms, 12 k-points, 7 steps) on 16 vCPUs, summing to 64 min.", "r²SCAN single point, 11 runs (spin-polarised): from 3.0 min (28 atoms, 200 k-points) to 43 min (56 atoms, 20 k-points, cell with vacuum) on 16 vCPUs, summing to 2.4 h.", "r²SCAN relaxation in a fixed cell (56 atoms, 14 k-points, spin-polarised, cell with vacuum, 7 steps): 4.2 h on 32 vCPUs (Intel Xeon).", "r²SCAN relaxation in a fixed cell, with its SCF unconverged, 2 runs (56 atoms, 14 k-points, spin-polarised, cell with vacuum): 77 min and 2.9 h (4 steps) on 32 vCPUs.", "r²SCAN relaxation in a fixed cell, out of memory (56 atoms, 14 k-points, spin-polarised, cell with vacuum): 3 s on 32 vCPUs (AMD EPYC).", "Together these used 326 vCPU-hours.", "These runs were for 6 cuts of its faces together."]}}